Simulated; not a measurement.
{"formula": "NaLaTe2O6", "space_group": "C2/c", "property": "relaxed structure and formation energy", "method": {"name": "r²SCAN", "program": "our DFT code", "known_error": "On oxides and halides in our tests, it missed measured formation enthalpies by 0.07 eV per atom and volumes by 1% on average. Its competing phases and elements may have used any of our builds. Put on one zero, their energies agreed within 0.13 meV per atom in nine of ten, but about one magnetic run in fifty ended in another state."}, "notes": ["A learned potential took the relaxation's first steps, and DFT finished it. No distortion of lower symmetry was looked for, except any that an order of spins or orbitals brings, so the crystal may be unstable against one.", "The values with spin–orbit coupling rest on a further run, with no atom moved. All the others leave it out. In our tests on six compounds, our DFT code and VASP differed by 0.01 eV per atom on average in the coupling's effect on the formation energy.", "The hull is built from a list of measured and predicted phases of these elements, in the same method. Most of those were relaxed by a learned potential and then loosely by DFT, which in a few left the potential's cell as it was.", "A label such as O1 counts that element's sites, in the structure's order.", "The formation energy is relative to bcc Na, double hcp La, trigonal Te and O₂ molecules.", "Our list of phases has no other structure of this formula, so none was compared.", "The gap in r²SCAN is typically 20 to 30% too narrow, by our tests."], "structure": {"cell": {"a": 11.322, "b": 8.611, "c": 7.443, "beta": 123.88}, "sites": [["Na", "4e", 0, 0.2174, 0.25], ["La", "4e", 0, 0.8193, 0.25], ["Te", "8f", 0.1915, 0.4849, 0.2281], ["O", "8f", 0.0885, 0.3368, 0.5712], ["O", "8f", 0.1222, 0.0566, 0.1526], ["O", "8f", 0.1927, 0.3892, 0.9875]], "relaxed_in": "r²SCAN", "before_relaxation": {"source": "a calculated one from the Alexandria database", "space_group": "C2/c", "cell": {"a": 11.446, "b": 8.669, "c": 7.567, "beta": 123.49}, "sites": [["Na", "4e", 0, 0.2145, 0.25], ["La", "4e", 0, 0.8149, 0.25], ["Te", "8f", 0.1897, 0.4859, 0.2197], ["O", "8f", 0.0912, 0.3309, 0.5703], ["O", "8f", 0.1224, 0.0508, 0.1599], ["O", "8f", 0.1842, 0.389, 0.9753]]}}, "values": {"formation_energy_eV_per_atom": -1.962, "energy_above_hull_meV_per_atom": 29, "cohesive_energy_eV_per_atom": 4.62, "band_gap_eV": 3.39, "gap_is_direct": false, "least_direct_gap_eV": 3.45, "density_g_per_cm3": 5.66, "volume_Å3_per_atom": 15.06, "magnetic_order": "none", "formation_energy_with_spin_orbit_eV_per_atom": -1.951, "band_gap_with_spin_orbit_eV": 3.37, "least_direct_gap_with_spin_orbit_eV": 3.43, "dimensions_of_bonding": 3, "is_polar": false, "nearest_neighbours_Å": {"Te–O": 1.88, "Na–O": 2.26, "La–O": 2.46}, "neighbours": {"Na": "4 O (2 at 2.26 and 2 at 2.34 Å) and 2 Te at 3.23 Å [6 more Te at 3.90 to 3.95 Å]", "La": "10 O at 2.46 to 2.95 Å", "Te": "4 O at 1.88 to 2.21 Å and 1 Na at 3.23 Å", "O1": "1 Te at 1.89 Å, 1 Na at 2.26 Å and 1 La at 2.46 Å", "O2": "1 Te at 1.88 Å, 1 Na at 2.34 Å and 2 La at 2.72 and 2.78 Å", "O3": "2 Te at 1.98 and 2.21 Å (126° apart) and 2 La at 2.61 and 2.95 Å"}, "shortest_distances_of_other_pairs_Å": {"Na–La": 3.43}, "lowest_mixture_of_other_formulas": [{"formula": "La2Te4O11", "space_group": "C2/c", "share_of_atoms": 0.51, "formation_energy_eV_per_atom": -1.98, "structure_is_from": "the Materials Project"}, {"formula": "Na2TeO3", "space_group": "P2_1/c", "share_of_atoms": 0.3, "formation_energy_eV_per_atom": -1.626, "structure_is_from": "the Materials Project"}, {"formula": "La2TeO6", "space_group": "P2_12_12_1", "share_of_atoms": 0.18, "formation_energy_eV_per_atom": -2.741, "structure_is_from": "the Materials Project"}, {"formula": "Te", "share_of_atoms": 0.01}], "energy_above_that_mixture_meV_per_atom": 29}, "notes_on_the_results": {"notes": ["Through its 4 O, Na shares edges with 3 La, and corners with 4 Te. Through its 10 O, La shares edges with 3 Na, 4 La and 6 Te, and corners with 2 Te. Through its 4 O, Te shares edges with 3 La, and corners with 2 Na, 1 La and 2 Te (Te–O–Te 126°).", "No moments survive from a start with parallel spins.", "The band gap is indirect, from Γ to a point near k = (0.67, 0, −0.58). The least direct gap lies at Γ. Here k is in the reciprocal axes of the conventional cell."]}, "run_times": {"relaxation_and_ground_state": ["The learned potential PET-MAD, first guess at the structure, which DFT may not use (20 atoms): 28 s on 4 vCPUs (Intel Xeon).", "Our DFT code, r²SCAN single point, 2 runs (20 atoms): 9 s (24 k-points) and 24 s (36 k-points, spin-polarised) on 4 vCPUs (Intel Xeon).", "Our DFT code, r²SCAN single point (20 atoms, 120 k-points): 4 s on 16 vCPUs (AMD EPYC).", "Our DFT code, r²SCAN relaxation (20 atoms, 36 k-points, 9 steps): 12 s on 16 vCPUs (Intel Xeon).", "Our DFT code, r²SCAN single point with band energies, 2 runs (20 atoms, 36 k-points): 15 s (bands at 30 k-points) and 19 s (bands at 76 k-points) on 16 vCPUs (Intel Xeon).", "Our DFT code, r²SCAN single point with band energies (20 atoms, 36 k-points, bands at 15 k-points): 17 s on 4 vCPUs (Intel Xeon).", "Our DFT code, r²SCAN+SOC single point with band energies (20 atoms, 24 k-points, bands at 12 k-points): 14 s on 16 vCPUs (Intel Xeon).", "Together these used 22 vCPU-minutes."]}}